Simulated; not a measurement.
{"material": "TiB₂ on 6H-SiC(000-1)", "family": "contacts to silicon carbide", "design": {"semiconductor": "6H-SiC", "face": "(000-1)", "contact": "TiB2"}, "name": "TiB₂ on 6H-SiC(000-1)", "semiconductor": "6H-SiC", "semiconductor_face": "(000-1)", "contact": "TiB2", "contact_structure": "AlB₂ type", "contact_space_group": "P6/mmm", "spin": "none, so any magnetic order is left out", "terminating_element": null, "segregated_element": null, "method": "Periodic cells of alternating semiconductor and contact, each with two interfaces and its own orientation of the contact, which takes the strain. The learned potential PET-MAD chose each cell's endings and arrangement. Our DFT code then relaxed all but the semiconductor's middle in r²SCAN (PAW, 480 eV). A barrier joins r²SCAN's Fermi level to the bulk's HSE06 band edges through the electrostatic potential in that middle, with spin–orbit coupling in the valence edge. It is the named face's, and the interface energy is the mean of that face's and the opposite one's. The interface energy is against the bulk semiconductor and the strained contact, whose strain energy is the learned potential's, at the chemical potentials given, which are in the middle of any range that is left free, and against the pure element for any added atoms. That with no reservoir has each cell at the potentials that favour it least, of those that the two crystals allow. A relaxation has settled once its forces are under 0.12 eV/Å and the next step promises under 0.03 eV, or once they are under 0.35 eV/Å and two steps have gained under 0.03 eV.", "check_against_measurements": {"summary": "This method failed its comparison with measurements on such contacts. Against 8 published barriers of cleanly laid or reacted contacts on bare 6H-SiC, it was 0.39 eV off (root mean square), and 0.18 eV too high on average. Seven more, on oxygen-covered 3C-SiC, were 0.71 eV too low. Over all 15, the difference between two contacts was 0.51 eV off, which is worse than the 0.41 eV of predicting none, and had the right sign in only 12 of 23 pairs that differ by 0.2 eV or more. Most compounds, and interface energies, are unchecked. The calculated gaps are 0.11 to 0.14 eV under the measured ones in Hara's thesis (Kyoto University). So these values are this method's, and aren't known to be a real contact's.", "properties": {}}, "notes": ["with one cell, the barrier is that of the arrangement found, and another search could give a different one", "on this polar face the barrier is rough, as the potential's slope in the semiconductor's middle is followed in a straight line to the face", "every interface is clean and at 0 K; the search lets the outer 3 to 4 Å of each crystal mix, which for a reactive metal can take up most or all of the contact, as that may be only 11 Å thick", "the search is short and can miss the lowest arrangement, and the barriers have no image lowering or band bending", "the k-mesh is shifted to leave out the zone's centre, so states at a band's very edge aren't sampled; a negative barrier means that the Fermi level lies in the band, and its size is rough", "VASP supplied the band edges' small steps from the k-mesh to the true extrema, and the spin–orbit shift", "the search could add or remove outer atoms, so the element that meets the contact needn't be the one that usually ends this face"], "electron_barrier_eV": 0.24, "hole_barrier_eV": 2.67, "hse06_band_gap_eV": 2.91, "interface_energy_J_per_m2": 1.42, "interface_energy_with_no_reservoir_J_per_m2": 3.07, "values_are": "means over the cells", "cells_without_a_result": 0, "barrier_standard_error_eV": 0.27, "barrier_standard_error_is": "from the 0.27 eV by which such a contact's cells usually scatter", "chemical_potentials_against_the_elements_eV": {"Si": -0.36, "C": -0.36, "Ti": -1.68, "B": -0.84}, "cells": [{"contact_face": "(0001)", "contact_strains_percent": [1.7, 1.7], "area_angstrom2": 24.6, "formula": "C27B24Si27Ti15", "electron_barrier_eV": 0.24, "hole_barrier_eV": 2.67, "interface_energy_J_per_m2": 1.42, "rough_electron_barrier_at_the_opposite_face_eV": 0.72, "k_mesh": [6, 6, 1], "largest_force_eV_per_angstrom": 0.056, "relaxation_settled": true, "thickest_mixed_layer_angstrom": 0.0, "contact_atoms": 39, "contact_atoms_over_3.6_angstrom_from_the_semiconductors": 27, "structure_from_the_learned_potential": {"lattice_angstrom": [[4.615, 2.664, 0.0], [-4.615, 2.664, 0.0], [1.54, 0.882, 37.12]], "species": ["Ti", "Ti", "Ti", "B", "B", "B", "B", "B", "B", "Ti", "Ti", "Ti", "Si", "Si", "Si", "C", "C", "C", "Si", "Si", "Si", "C", "C", "C", "Si", "Si", "Si", "C", "C", "C", "Si", "Si", "Si", "C", "C", "C", "Si", "Si", "Si", "C", "C", "C", "Si", "Si", "Si", "C", "C", "C", "Si", "Si", "Si", "C", "C", "C", "Si", "Si", "Si", "C", "C", "C", "Si", "Si", "Si", "C", "C", "C", "Ti", "Ti", "Ti", "B", "B", "B", "B", "B", "B", "Ti", "Ti", "Ti", "B", "B", "B", "B", "B", "B", "Ti", "Ti", "Ti", "B", "B", "B", "B", "B", "B"], "cartesian_positions_angstrom": [[0.001, 3.556, -15.494], [-1.537, 0.892, -15.494], [-3.076, 3.556, -15.494], [-3.076, 1.78, -13.917], [0.001, 1.78, -13.917], [-1.537, 4.445, -13.917], [1.54, 2.668, -13.878], [-1.537, 2.668, -13.878], [-4.614, 2.668, -13.878], [0.001, 3.555, -12.324], [-1.537, 0.891, -12.324], [-3.075, 3.555, -12.324], [-0.001, 1.778, -10.358], [-1.54, 4.443, -10.358], [1.537, 4.443, -10.358], [-0.001, 3.555, -9.765], [1.537, 0.89, -9.765], [-1.539, 0.89, -9.765], [-0.001, 3.555, -7.861], [-3.078, 3.555, -7.861], [-1.539, 0.891, -7.861], [1.538, 2.666, -7.257], [-4.615, 2.666, -7.257], [-1.539, 2.666, -7.257], [-1.537, 2.666, -5.347], [0.001, 0.001, -5.347], [1.54, 2.666, -5.347], [1.539, 0.889, -4.727], [-1.537, 0.889, -4.727], [0.001, 3.553, -4.727], [1.538, 0.888, -2.831], [-1.538, 0.888, -2.831], [0.0, 3.553, -2.831], [0.0, 1.776, -2.204], [1.538, 4.441, -2.204], [-1.538, 4.441, -2.204], [0.0, 1.776, -0.317], [1.538, 4.441, -0.317], [-1.538, 4.441, -0.317], [-1.538, 2.664, 0.307], [0.0, 0.0, 0.307], [1.538, 2.664, 0.307], [-1.538, 2.664, 2.2], [0.0, 0.0, 2.2], [1.538, 2.664, 2.2], [0.0, 1.776, 2.831], [1.538, 4.441, 2.831], [-1.538, 4.441, 2.831], [-0.001, 1.774, 4.713], [1.539, 4.439, 4.713], [-1.538, 4.438, 4.713], [1.538, 0.886, 5.349], [-1.538, 0.885, 5.349], [0.0, 3.55, 5.349], [-1.539, 0.885, 7.223], [-0.001, 3.549, 7.222], [1.538, 0.885, 7.222], [1.538, 2.661, 7.857], [-0.0, -0.004, 7.857], [-1.539, 2.661, 7.857], [1.54, 2.661, 9.732], [-4.613, 2.661, 9.732], [-1.536, 2.661, 9.732], [-3.075, 3.549, 10.407], [0.002, 3.549, 10.407], [-1.537, 0.884, 10.407], [3.077, 1.773, 12.019], [-3.076, 1.773, 12.019], [0.0, 1.773, 12.019], [-0.0, -0.003, 13.565], [-1.538, 2.662, 13.565], [1.538, 2.662, 13.565], [-1.539, 0.885, 13.59], [1.538, 0.885, 13.59], [-0.0, 3.549, 13.59], [-3.076, 1.773, 15.175], [0.001, 1.773, 15.175], [3.078, 1.773, 15.175], [0.001, -0.003, 16.795], [1.539, 2.662, 16.795], [-1.537, 2.662, 16.795], [-1.537, 0.885, 16.795], [0.001, 3.549, 16.795], [-3.076, 3.549, 16.795], [0.002, 1.774, 18.403], [-3.074, 1.774, 18.403], [-1.536, 4.438, 18.403], [0.002, -0.003, 20.009], [1.54, 2.662, 20.009], [-1.536, 2.662, 20.009], [-1.536, 0.885, 20.012], [0.002, 3.549, 20.012], [-3.074, 3.549, 20.012]]}, "structure_relaxed_in_r2scan": {"lattice_angstrom": [[4.615, 2.664, 0.0], [-4.615, 2.664, 0.0], [1.54, 0.881, 37.081]], "species": ["Ti", "Ti", "Ti", "B", "B", "B", "B", "B", "B", "Ti", "Ti", "Ti", "Si", "Si", "Si", "C", "C", "C", "Si", "Si", "Si", "C", "C", "C", "Si", "Si", "Si", "C", "C", "C", "Si", "Si", "Si", "C", "C", "C", "Si", "Si", "Si", "C", "C", "C", "Si", "Si", "Si", "C", "C", "C", "Si", "Si", "Si", "C", "C", "C", "Si", "Si", "Si", "C", "C", "C", "Si", "Si", "Si", "C", "C", "C", "Ti", "Ti", "Ti", "B", "B", "B", "B", "B", "B", "Ti", "Ti", "Ti", "B", "B", "B", "B", "B", "B", "Ti", "Ti", "Ti", "B", "B", "B", "B", "B", "B"], "cartesian_positions_angstrom": [[-0.001, 3.554, -15.539], [-1.539, 0.89, -15.539], [-3.077, 3.554, -15.539], [-3.077, 1.779, -13.925], [-0.001, 1.779, -13.925], [-1.539, 4.443, -13.925], [1.538, 2.665, -13.91], [-1.539, 2.665, -13.91], [-4.616, 2.665, -13.91], [-0.001, 3.553, -12.362], [-1.539, 0.888, -12.362], [-3.077, 3.553, -12.362], [-0.0, 1.779, -10.381], [-1.539, 4.443, -10.381], [1.538, 4.443, -10.381], [-0.0, 3.555, -9.744], [1.538, 0.89, -9.744], [-1.539, 0.89, -9.744], [0.001, 3.554, -7.87], [-3.076, 3.554, -7.87], [-1.537, 0.89, -7.87], [1.54, 2.666, -7.243], [-4.615, 2.665, -7.243], [-1.538, 2.666, -7.242], [-1.538, 2.665, -5.352], [0.001, 0.001, -5.352], [1.538, 2.666, -5.352], [1.539, 0.889, -4.716], [-1.538, 0.888, -4.716], [0.0, 3.554, -4.716], [1.538, 0.888, -2.831], [-1.538, 0.888, -2.831], [0.0, 3.553, -2.831], [0.0, 1.776, -2.204], [1.538, 4.441, -2.204], [-1.538, 4.441, -2.204], [0.0, 1.776, -0.317], [1.538, 4.441, -0.317], [-1.538, 4.441, -0.317], [-1.538, 2.664, 0.307], [0.0, 0.0, 0.307], [1.538, 2.664, 0.307], [-1.538, 2.664, 2.2], [0.0, 0.0, 2.2], [1.538, 2.664, 2.2], [0.0, 1.776, 2.831], [1.538, 4.441, 2.831], [-1.538, 4.441, 2.831], [0.0, 1.776, 4.719], [1.538, 4.44, 4.719], [-1.538, 4.44, 4.719], [1.538, 0.887, 5.349], [-1.538, 0.887, 5.349], [0.0, 3.552, 5.349], [-1.538, 0.886, 7.238], [0.001, 3.551, 7.238], [1.539, 0.886, 7.238], [1.539, 2.662, 7.861], [0.001, -0.002, 7.861], [-1.537, 2.662, 7.861], [1.539, 2.661, 9.755], [-4.614, 2.661, 9.755], [-1.537, 2.661, 9.755], [-3.076, 3.549, 10.393], [0.001, 3.549, 10.393], [-1.537, 0.885, 10.393], [3.078, 1.774, 12.003], [-3.076, 1.774, 12.003], [0.001, 1.774, 12.003], [0.001, -0.003, 13.549], [-1.537, 2.662, 13.549], [1.54, 2.662, 13.549], [-1.537, 0.886, 13.563], [1.54, 0.886, 13.563], [0.001, 3.551, 13.563], [-3.076, 1.774, 15.144], [0.001, 1.774, 15.144], [3.078, 1.774, 15.144], [0.001, -0.002, 16.752], [1.54, 2.662, 16.752], [-1.537, 2.662, 16.752], [-1.537, 0.884, 16.748], [0.001, 3.549, 16.748], [-3.075, 3.549, 16.748], [0.001, 1.773, 18.349], [-3.075, 1.773, 18.349], [-1.537, 4.438, 18.349], [0.001, -0.003, 19.951], [1.54, 2.661, 19.951], [-1.537, 2.661, 19.951], [-1.537, 0.883, 19.949], [0.001, 3.548, 19.949], [-3.075, 3.548, 19.949]]}}], "notes_on_the_results": {"notes": ["the search could add or remove atoms at the chemical potentials given, as if from a reservoir, and the interface energy includes what that gained; had the two crystals been their only source, with pure elements left over, the same cells would give 3.07 J/m², or less if those elements reacted in turn"]}, "run_times": ["structure search with the learned potential PET-MAD, 3 runs (93 to 210 atoms): 473 to 773 s each on 16 vCPUs (AMD EPYC, Intel Xeon).", "r²SCAN relaxation in our DFT code (93 atoms): 110 s on 16 vCPUs (AMD EPYC).", "r²SCAN single point in our DFT code (93 atoms): 118 s on 16 vCPUs (AMD EPYC)."]}